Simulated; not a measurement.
{"formula": "C28H16N10NiS4", "space_group": "I-4", "property": "band gap", "method": {"name": "HSE06, without phonons or spin–orbit coupling", "program": "dft", "known_error": "In our tests on 44 magnetic insulators of 3d metals, HSE06 missed the measured gap, mostly an edge of absorption, by 0.7 eV on average, and was usually too wide."}, "notes": ["The least direct gap is taken within one spin.", "HSE06 can open a false gap in a magnetic chalcogenide, pnictide or intermetallic compound of V, Cr, Fe, Co or Ni that is really a metal, or make a real gap far too wide: in one of our tests three times the measured one.", "Coordinates of k are in the reciprocal axes of the conventional cell.", "The remaining notes are on the crystal's structure and ground state.", "r²SCAN+rVV10 can choose the wrong magnetic order, or give one to a crystal that really has none."], "caution": "The crystal's structure or ground state is in some doubt; see the notes after the results.", "structure": {"cell": {"a": 10.257, "c": 12.779}, "sites": [["Ni", "2a", 0, 0, 0], ["C", "8g", 0.0057, 0.2829, 0.4792], ["C", "8g", 0.0215, 0.2767, 0.5871], ["C", "8g", 0.0765, 0.6804, 0.6551], ["C", "8g", 0.0816, 0.1923, 0.1426], ["C", "8g", 0.1104, 0.6655, 0.4412], ["C", "8g", 0.1231, 0.2896, 0.9906], ["C", "8g", 0.1316, 0.3071, 0.8826], ["N", "4e", 0, 0, 0.1593], ["N", "8g", 0.0414, 0.1001, 0.2123], ["N", "8g", 0.0766, 0.1804, 0.0398], ["H", "8g", 0.0617, 0.6863, 0.7388], ["H", "8g", 0.0805, 0.2466, 0.4268], ["H", "8g", 0.1102, 0.2357, 0.619], ["H", "8g", 0.1011, 0.2295, 0.8305], ["S", "8g", 0.145, 0.339, 0.1877]], "relaxed_in": "r²SCAN+rVV10", "starting_structure": "a measured one from the Crystallography Open Database"}, "values": {"band_gap_eV": 2.23, "gap_type": "indirect", "valence_top_at": "Γ", "conduction_bottom_at": "zone-boundary point k = (0.5, 0.5, 0)", "least_direct_gap_eV": 2.29, "least_direct_gap_at": "zone-boundary point k = (0.5, 0.5, 0)"}, "ground_state": {"method": "r²SCAN+rVV10", "program": "dft", "energy_above_hull_meV_per_atom": 268, "band_gap_eV": 1.39, "magnetic_order": "ferromagnetic", "kind_of_order_is_decided_in_this_method": false}, "notes_on_the_results": {"notes": ["Both edges belong to the majority spin.", "The remaining notes are on the crystal's structure and ground state.", "The magnetic order is undecided, since the lowest states are too close to rank with confidence. The spins lie 9.7 Å or more apart and hardly couple, so they would be paramagnetic at all but the lowest temperatures."]}, "run_times": {"this_property": ["HSE06 single point with band energies (59 atoms, 16 k-points, bands at 2 k-points, spin-polarised): 60 s on 16 vCPUs (AMD EPYC)."]}}